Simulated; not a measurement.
{"fragment": "NiCl2", "formula": "NiCl2", "covered_by": "O*, 10 in the cell, or 9.6 a nm²", "face": "δ-Ni₂Si(100)", "about": "Part of a network of reactions for the thermal atomic layer deposition of Ni2Si on itself. The slab was cut from the crystal at rev-vdW-DF2's lattice (a = 5.016, b = 3.715, c = 7.040 Å), and is 6.9 Å thick, with its lowest 44% of atoms held and Ni outermost. In rev-vdW-DF2 it had the lowest surface energy, by only 1 to 3%, of 57 endings of 9 low-index faces that aren't polar, each in its smallest cell, at chemical potentials midway between those of the film's equilibria with its two neighbouring solids. In rev-vdW-DF2's tests of this slab with Cl, CO and an adatom, a finer k-mesh than the energies' moved an energy of adsorption by up to 0.007 eV (0.5%), a wider cell (where the site was the same) by 0.009 eV (0.7%), and more held layers by 0.07 eV (5.0%), where the percentages are of those energies' mean size. The film is taken to be this form of the crystal, though it may grow in another, or be amorphous.", "method": "Plane-wave PAW DFT in our DFT code. rev-vdW-DF2 made the structures and vibrations, from starts that learned potentials proposed, and r²SCAN+rVV10, optB88-vdW and RPBE are single points on those structures. optB88-vdW is close kin to rev-vdW-DF2, so their agreement shows little. RPBE has no dispersion, so it binds large fragments too weakly, to the slab and to each other. A star marks what is adsorbed. Energies are electronic, with no zero-point energy unless they say so. PET-MAD ran with D3 dispersion. The slab is Ni48Si24, with its lowest 32 atoms held, in a cell of 1.05 nm² by 22.5 Å, with a dipole correction. Its k-mesh is 2×2 shifted for structures and 3×3 for energies, which are extrapolated from a Gaussian smearing of 0.2 eV. Each energy had a search for lower electronic states. rev-vdW-DF2's also tested for a magnet, and the other methods have spin only where it found one. In a bond or a structure the slab's atoms are marked (s) and the layer's (l), and z is from the slab's highest atom under the layer alone. Atoms count as bonded within 1.22 times the sum of their covalent radii plus 0.1 Å, and hollows of different stacking aren't told apart. Wavenumbers are with the slab held still, so by the reduced mass the stretch of a bond to one of its atoms is too low, by up to about half where that atom is much the lighter. The layer is held still too, so the stretch of a heavy atom's bond to one of its light atoms can be several times too low. The layer's copies are spectators, and whatever the equation names is added to them. Every structure has that same count, which stay whole on the slab but are arranged anew, and its energy is taken against the layer alone, as its own search arranged it, which needn't be the lowest way. What is added can squeeze the spectators into the rest of a small cell, which can cost more than on a wide face at this coverage. Only a metal atom that is added, bare or in a complex, may bond to spectators, and not if one of its ligands is their like. Any other bond to one counts as another species, and so as another step. Whether such a layer would form, or last at a process's temperature, isn't tested here.", "the_layer_alone_in_rev-vdW-DF2": {"copies_by_their_bonds": {"O to 2 Ni and 1 Si": 6, "O to 2 Si": 2, "O to 1 Ni and 1 Si": 2}, "copies_under_a_slab_atom": 1, "it_rebuilds_the_face": "It moves atoms of the slab by up to about 1.6 Å."}, "known_errors": ["Against 9 binding energies of H, O and small molecules on Ru, Rh and Ir, derived from measurements, the mean absolute error was 0.33 eV (29% of the mean size) in rev-vdW-DF2, 0.49 (43%) in r²SCAN+rVV10, 0.33 (29%) in optB88-vdW and 0.29 (25%) in RPBE. In rev-vdW-DF2, all of them were too strong. RPBE's error is mostly that of NH₃ and two alkanes, which it binds too weakly or not at all. In rev-vdW-DF2, 7 differences between them of over 0.2 eV (0.61 on average) were 25% off, and 100% had the right sign. So rev-vdW-DF2 missed our pass mark (0.2 eV and 25%, with differences under 50% off and 85% right in sign). Trends between faces are barely tested. No measured case had a halogen, a precursor or a large ligand, or was on Mo or a compound.", "In all 26 whole reactions that were checked against tabulated enthalpies (of metal halides, carbonyls and RuO₄), all four methods put the way from the gaseous precursor to the film too far uphill, by a mean 1.6 to 1.9 eV a molecule (47% to 57% of the mean size). Their spread doesn't show this error, and how it's shared among the steps is unknown.", "That check is of clean faces. Among spectators only two values were checked, water's binding among O on Ru and CO's barrier to burning among O on Rh (with 0.44 of a layer, against the measured 0.5), and the mean absolute error was 0.18 eV (20% of the mean size) in rev-vdW-DF2, 0.33 (37%) in r²SCAN+rVV10, 0.18 (21%) in optB88-vdW and 0.27 (30%) in RPBE. These are too few for a pass.", "A lower arrangement may exist. A fragment that is no step's reactant has seldom had such a start.", "Of 161 random states and tops on covered faces, a search twice as long from another seed found one lower by over 0.1 eV for 29 (18%), by 1.12 eV at most, and only a higher one for 25. It found one for 1 of the 2 that had none.", "In 14 random cases with no spin in the narrower cells, VASP's r²SCAN+rVV10 gave the saddles' heights over their two ends within 0.008 eV of this program's on average (1.0% of their mean size), and 0.04 eV at worst."], "search": "The learned potential PET-MAD relaxed 112 starts, and then 64 changes to the lowest. The starts brought the free molecule down onto the layer or into a hole in it, or took its poses from the clean face, so a lower form may lie behind a barrier. Some were set aside, as it broke up (17 starts); one of the slab's atoms left its site (2 starts); two spectators came within bonding distance (1 start); it bonded to a spectator (1 start). Another learned potential relaxed the lowest again. DFT relaxed 5 of the proposed structures.", "reaction": "NiCl2(g) → NiCl2*", "its_energy_eV": {"covered": {"r²SCAN+rVV10": -3.43, "optB88-vdW": -3.53, "RPBE": -2.11, "signs": "agree"}, "clean": {"rev-vdW-DF2": -3.88, "r²SCAN+rVV10": -3.69, "optB88-vdW": -3.79, "RPBE": -2.74}}, "rise_from_the_clean_face_eV": {"r²SCAN+rVV10": 0.26, "optB88-vdW": 0.26, "RPBE": 0.63, "signs": "agree"}, "entrance": "PET-MAD pressed the molecule through the layer onto the slab and lifted it off in several ways, and DFT relaxed only the highest point of the lowest one or two, with the height of its centre held and springs that keep its bonds from stretching far, which can raise it. A point whose layer then moved by over 0.8 Å is passed over, so the easiest way in may be lower. It lay 2.3 Å from the slab, and at -0.80 eV against the free molecule in rev-vdW-DF2. So no clear barrier over the gas was seen, but the potential may hide one further in. The layer moved by up to 0.7 Å in that relaxation, so a point further in may lie higher.", "in_rev-vdW-DF2": {"bonded": "Ni to 4 Ni and 1 Si; Cl to 1 Si; Cl to 1 Ni", "bonded_on_the_clean_face": "Ni to 2 Ni and 2 Si; Cl to 1 Ni; Cl to 2 Ni", "bonds_to_the_slab_Å": {"Ni1–Si(s)": [2.27], "Ni1–Ni(s)": [2.47, 2.49, 2.65, 2.67], "Cl2–Si(s)": [2.14], "Cl3–Ni(s)": [2.22]}, "own_bonds_Å": {"Ni1–Cl2": 2.32, "Ni1–Cl3": 2.21}, "bader_charge_e": -0.76, "bader_charges_e": {"Ni1": 0.28, "Cl2": -0.62, "Cl3": -0.42}, "work_function_eV": {"the_layer_alone": 6.27, "with_it": 6.18}, "to_the_nearest_spectators_Å": ["Cl2–O(l) 3.00", "Cl2–O(l) 3.00", "Cl3–O(l) 3.29"], "structure_Å": "Ni1 0.00 0.00 0.03; Cl2 1.69 -0.21 1.61; Cl3 -1.76 0.33 1.32; Si(s) -0.71 -0.75 -1.99; Ni(s) 1.55 -0.88 -1.70; Ni(s) -1.01 1.50 -1.65; Ni(s) -2.55 -0.18 -0.70; Ni(s) -0.03 -2.56 -0.73; Si(s) 2.91 -0.10 -0.15; O(l) 3.20 1.50 -0.33; O(l) 4.31 -0.86 0.31; O(l) -3.47 -1.87 -0.43"}, "doubts": ["Some of these results are doubtful; see the notes after them."], "notes_on_the_results": {"doubts": ["NiCl2*, with the layer, moves an atom of the slab by about 1.75 Å, so it doesn't simply lie on the face as that was cut.", "In rev-vdW-DF2 1 of 5 starts of NiCl2* didn't stay as they were. The lowest of those became NiCl* + Cl*, 0.13 eV below the given state, which may be short-lived.", "On PET-MAD 18 of 112 starts of NiCl2* broke up, so it may split where it reaches the slab, as most of those starts put it in a ready hole in the layer. Its state is only the lowest that stayed whole."]}, "run_times": ["a search for a fragment's layers with the learned potential PET-MAD (92 atoms): 3,345 s on 16 vCPUs (AMD EPYC).", "anneals by molecular dynamics, and relaxations with a learned potential, and not DFT (82 atoms): 93 s on one shared H100.", "relaxations with a learned potential, and not DFT, 2 runs (82 to 85 atoms): 2 s each on one shared H100.", "rev-vdW-DF2 relaxation of a slab in our DFT code, 10 runs (82 to 85 atoms): 77 to 1,136 s each on 16 vCPUs (AMD EPYC, Intel Xeon).", "rev-vdW-DF2 single point on a slab in our DFT code, with a search for lower electronic states, 6 runs (82 to 85 atoms): 22 to 480 s each on 16 vCPUs (AMD EPYC, Intel Xeon).", "a search for a fragment's poses with the learned potential PET-MAD (75 atoms): 474 s on 16 vCPUs (AMD EPYC).", "a search for a fragment's poses among spectators with the learned potential PET-MAD (85 atoms): 1,536 s on 16 vCPUs (AMD EPYC).", "r²SCAN+rVV10 single point on a slab in our DFT code, with a search for lower electronic states, 4 runs (82 to 85 atoms): 141 to 6,048 s each on 16 vCPUs (AMD EPYC, Intel Xeon).", "optB88-vdW single point on a slab in our DFT code, with a search for lower electronic states, 4 runs (82 to 85 atoms): 40 to 748 s each on 16 vCPUs (AMD EPYC, Intel Xeon).", "RPBE single point on a slab in our DFT code, with a search for lower electronic states, 4 runs (82 to 85 atoms): 50 to 450 s each on 16 vCPUs (AMD EPYC, Intel Xeon).", "rev-vdW-DF2 force constants of an adsorbate by finite differences in our DFT code (85 atoms): 497 s on 16 vCPUs (Intel Xeon).", "rev-vdW-DF2 relaxation with a molecule's height held in our DFT code, with the learned potential PET-MAD choosing the steps, 2 runs (85 atoms): 497 to 1,365 s each on 16 vCPUs (AMD EPYC)."]}